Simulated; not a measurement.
{"formula": "LaIrIn5", "space_group": "P4/mmm", "property": "pair of antisites", "of": {"defect": "In and Ir on each other's sites", "charge": 0}, "method": {"name": "r²SCAN supercell, relaxed in a fixed cell", "program": "dft", "known_error": "It wasn't checked against measurement; in our tests larger cells changed it by up to 0.52 eV, and may change it by more where the two atoms aren't neighbours or leave their sites."}, "notes": ["Two nearby atoms of unlike elements, from among In, Ir and La, were exchanged in a supercell of 56 atoms that repeats every 12.1 Å, and all atoms were relaxed in the fixed cell.", "An element's sites are numbered in the order in which the structure lists them.", "The values leave out spin–orbit coupling."], "values": {"energy_to_exchange_two_nearby_atoms_eV": 2.57}, "structure": {"cell": {"a": 4.718, "c": 7.62}, "sites": [["La", "1a", 0, 0, 0], ["Ir", "1b", 0, 0, 0.5], ["In", "1c", 0.5, 0.5, 0], ["In", "4i", 0, 0.5, 0.3075]], "relaxed_in": "r²SCAN", "starting_structure": "a calculated one from the Materials Project"}, "ground_state": {"method": "r²SCAN", "program": "dft", "energy_above_hull_meV_per_atom": 0, "magnetic_order": "none"}, "notes_on_the_results": {"notes": ["The cheapest pair is In1–Ir (5.06 Å), whose exchange takes 2.57 eV.", "The mean distance to the atoms that were nearest to each site goes from 3.33 to 3.20 Å with Ir on In1's site (4 La and 8 In, which end at 3.03 to 3.45 Å) and from 2.78 to 2.95 Å with In on Ir's site (8 In).", "A learned potential (PET-OMat) gave DFT its first guesses, and found no other low minimum by pushing the atoms around this pair, leaving aside any in which it goes back. Also relaxed: In2–Ir (2.78 Å), 0.31 eV higher; In2–La (3.32 Å), 0.43 eV higher; In1–La (3.34 Å), 1.30 eV higher; Ir–La (3.81 Å), 5.12 eV higher; Ir–La (6.06 Å), 5.62 eV higher. Part of that comparison is only on the relaxation's coarser k-points."]}, "run_times": {"this_property": ["The learned potential PET-OMat, relaxations of a supercell with an antisite pair, 2 runs (56 atoms): 45 s (5 defect positions) and 52 s (1 defect position) on 16 vCPUs (AMD EPYC).", "r²SCAN relaxation in a fixed cell, 8 runs (56 atoms, 16 k-points): from 70 s (4 steps) to 1.8 min (6 steps) on 16 vCPUs (Intel Xeon), summing to 12 min.", "r²SCAN single point, 14 runs (56 atoms): from 64 s (16 k-points, spin-polarised) to 4.2 min (5×5×5 k-mesh) on 16 vCPUs, summing to 30 min.", "r²SCAN single point, 2 runs (7 atoms): 4 s (128 k-points) and 10 s (1,000 k-points) on 4 vCPUs (AMD EPYC).", "Together these used 12 vCPU-hours.", "Its runs, timed or not, include those on the perfect crystal."]}}